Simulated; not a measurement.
{"formula": "HfCoGe2", "space_group": "P4/nmm", "property": "Bader charges", "method": {"name": "r²SCAN, with Bader's analysis of the density", "program": "our DFT code", "known_error": "In our tests on over 100 crystals, our DFT code's and VASP's mean charges of an element differed by 0.01 e in the median, and by about 0.3 e at most, in perchlorates, where our DFT code's match a calculation with all the electrons."}, "notes": ["Sites are numbered by element in the order of the structure's list, and are given only where an element's atoms differ by 0.05 e or more.", "A Bader charge is not an oxidation state: in a salt it's usually smaller, and in an alloy it also counts how the atoms share the space.", "Our own script averages the atoms' charges, and gives any maximum of the density on a bond between two like atoms of a non-metal or metalloid to those atoms.", "Electrons between the atoms, as in an electride, count as an atom's unless the density has a maximum there.", "The values leave out spin–orbit coupling.", "The remaining notes are on the crystal's structure and ground state.", "r²SCAN puts the magnetic metals Cr, Fe and Co too low in energy beside many of their compounds, so one that has been made can seem unstable, most of all where that element is among its competing phases."], "caution": "The crystal's structure or ground state is in some doubt; see the notes after the results.", "structure": {"origin_choice": 2, "cell": {"a": 3.821, "c": 8.645}, "sites": [["Hf", "2c", 0.25, 0.25, 0.2483], ["Co", "2a", 0.75, 0.25, 0], ["Ge", "2b", 0.75, 0.25, 0.5], ["Ge", "2c", 0.25, 0.25, 0.8423]], "relaxed_in": "r²SCAN", "starting_structure": "a calculated one from the Alexandria database"}, "values": {"mean_charges_e": {"Hf": 1.63, "Co": -0.36, "Ge": -0.64}, "charges_of_unlike_sites_e": {"Ge1": -0.6, "Ge2": -0.67}, "mean_basin_volumes_Å3": {"Hf": 13.7, "Co": 12.2, "Ge": 18.6}}, "ground_state": {"method": "r²SCAN", "program": "our DFT code", "energy_above_hull_meV_per_atom": 38, "magnetic_order": "antiferromagnetic"}, "notes_on_the_results": {"notes": ["The remaining notes are on the crystal's structure and ground state.", "DFT often gives a metal weak moments that the real one lacks, so this one's may not be real.", "In its magnetic order, a distortion strains the crystal by up to 0.5%, which is averaged out in the structure that is given."]}, "run_times": {"this_property": ["Our DFT code, r²SCAN single point with Bader charges (16 atoms, 392 k-points, spin-polarised): 49 s on 16 vCPUs (AMD EPYC)."]}}